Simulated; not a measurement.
{"formula": "Y4RhTe2S", "space_group": "P2/m", "property": "optical response and colour of a metal", "method": {"name": "r²SCAN+rVV10", "program": "dft", "known_error": "In our tests on 21 metals, its reflectance near 633 nm missed the measured one by 4 percentage points in the median, but by 19 to 28 in copper, TiN and AuAl₂, and in an earlier test by 38 in VN."}, "notes": ["The spectrum is that of independent particles, without local fields or spin–orbit coupling. The free electrons' damping isn't calculated, but taken as 0.1 eV. The transitions between bands are smeared by 0.1 eV, and their lifetimes, which would smooth peaks and dips, are left out.", "A reflectance is a flat surface's at normal incidence, and the colour is that of its mirror reflection in daylight. They and ε are means over polarisations. The film is free-standing and has that mean ε, and the sunlight is AM1.5G. The sphere is far smaller than the wavelength, and a value for a range is a mean over photon energy.", "The lowest plasmon is taken as the first energy at which ε₁ rises through zero with an ε₂ under 2, or under 5 if that zero is sharp. The strongest peak of energy loss can lie far higher. Over 8 eV ε₁ often grazes zero, so the plasmon can be many eV wide, and another zero could have counted. Its energy hasn't been tested against measurement."], "structure": {"cell": {"a": 7.249, "b": 4.071, "c": 7.402, "beta": 108.87}, "sites": [["Y", "2m", 0.2581, 0, 0.7866], ["Y", "2n", 0.2246, 0.5, 0.2055], ["Rh", "1a", 0, 0, 0], ["Te", "1f", 0, 0.5, 0.5], ["Te", "1g", 0.5, 0, 0.5], ["S", "1e", 0.5, 0.5, 0]], "relaxed_in": "r²SCAN+rVV10", "starting_structure": "a calculated one from the Alexandria database"}, "values": {"unscreened_plasma_energy_of_free_electrons_eV": 2.76, "least_unscreened_plasma_energy_over_polarisations_eV": 2.35, "polarisation_of_plasmon_and_onset": "in the direction in which the crystal conducts best", "lowest_plasmon_eV": 15.14, "interband_onset_eV": null, "reflectance_percent": {"450 nm": 35, "550 nm": 33, "633 nm": 29, "650 nm": 28}, "permittivity_at_633_nm": {"ε1": 8.1, "ε2": 5.5}, "interband_ε2": {"0.5 eV": 35, "0.75 eV": 23, "1 eV": 9.6, "1.25 eV": 5.6, "1.5 eV": 3.8, "2 eV": 5.8, "3 eV": 9.6, "5 eV": 10}, "colour_CIELAB": {"L*": 64, "a*": -3, "b*": -3, "C*": 4}, "sunlight_absorbed_by_an_opaque_piece_percent": 61, "daylight_through_a_10_nm_film_percent": 46, "width_of_hyperbolic_range_eV": 0.0, "absorption_of_a_small_sphere_in_water_um2_per_um3": {"400 to 700 nm": 12, "700 to 1350 nm": 13}, "mean_interband_ε2_from_800_to_2500_nm": 14}, "ground_state": {"method": "r²SCAN+rVV10", "program": "dft", "energy_above_hull_meV_per_atom": 54, "magnetic_order": "none"}, "notes_on_the_results": {"notes": ["The free electrons' plasma energy is 2.76 eV (3.0 along b, 2.9 at 37° from c and 2.3 at 18° from a). The plasmon is given for light polarised in the direction in which the crystal conducts best. That polarisation's ε₁ first rises through zero at 1.48 eV, but with an ε₂ of 5.6 that is too damped to count as a plasmon. The lowest zero that is sharp, or has little loss, is the plasmon at 15.14 eV.", "Up to 8 eV, the mean ε₂ of the transitions between bands has local peaks of 9.9 at 2.9 eV and 11 at 5.1 eV. For light polarised in the direction in which the crystal conducts best, the ε₂ of the transitions between bands is already over 1 at 0.3 eV, the lowest energy that is looked at, so no onset is given. A clear window, in which it stays under 1 just above the plasmon, is looked for only where the plasmon lies under 5 eV.", "At 633 nm, depending on the polarisation, the reflectance runs from 26 to 33%, a contrast of 8 points by the unrounded values.", "Between 0.5 and 5 eV, a small sphere of it in water absorbs with its most prominent peak at 1.16 eV, where its cross-section for each volume is 19 μm² per μm³ and ε is −3.9 + 5.0i for the polarisation that absorbs most. By 5 eV that cross-section has risen further, to 40. The sphere's plasmon needs ε₁ near −3.5 and a small ε₂.", "From 5.22 eV to 5.52 eV, ε₁ is negative for one polarisation and positive for another, and that is the widest of several such stretches. But to count as hyperbolic it has to be larger in size than ε₂ in both, and no such range is 0.05 eV wide. Within that stretch it comes nearest at 5.33 eV, where ε is −1.2 + 11i at 4° from c and 1.1 + 9.9i along b."]}, "run_times": {"this_property": ["r²SCAN+rVV10 single point with independent-particle optics (8 atoms, 300 k-points, 150-point k-mesh for the optics, 134 bands, k·p interpolation between the k-points): 40 s on 16 vCPUs (AMD EPYC)."]}}